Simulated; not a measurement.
{"film": "amorphous ZrO₂", "guest": "Cu", "charge": "+2", "method": "Plane-wave PAW DFT in our DFT code, at Γ, in fixed periodic cells with one added atom of the guest. Many starts were proposed by a learned potential, and r²SCAN found every structure here, with a cutoff of 330 eV, coarse grids and a held total spin. Energies are single points at those structures, with a free spin and the program's search for lower electronic states, in r²SCAN, r²SCAN+rVV10 and PBEsol at 570 eV, and in HSE06 and DD-PBE0 at 510 eV. (The cutoffs are smooth, and the program's warnings quote their upper ends, 10% higher.) Another method may prefer another site, spin or path than r²SCAN's. DD-PBE0 is PBE0 with 1/ε∞ of exact exchange, here 0.22. A full shell with a wide gap was tested for a magnetic state only in r²SCAN. There is no spin–orbit coupling, and no thermal or zero-point term. A cell's highest filled and lowest empty Kohn–Sham levels are given where they lie at the guest, shifted for its images, which can put them outside the gap.", "cells": "The film is modelled by 6 periodic cells, with no surface, which were chosen from 12 for a low energy and a wide gap. First the learned potential PET-MAD-S 1.6 quenched them from the melt at a median rate of about 70 K/ps, with springs to keep hot anions from pairing. r²SCAN, in an earlier build of our DFT code, then aged each by keeping whichever of over 100 local disturbances lowered it, and r²SCAN+rVV10 relaxed it to zero stress. This record uses 3 of them.", "check_against_measurements": "This film and charge haven't been checked. In the method's main check, which it missed, singly charged ions' barriers in SiO₂ and As₂Se₃ were about a quarter too low. Six looser comparisons were from 56% too low to 31% too high, and four disputed or doubtful measurements were missed by factors of 2 to 9.", "known_errors": "Cells' barriers scatter by a median 21% of their mean. A missed chain leaves a barrier too high, and a missed site too low. Searched twice as hard from another seed, 11 barriers under 2.8 eV moved by a mean of 7% (37% at worst). Higher ones are usually too high: 11 moved by a mean of 12% (39% at worst), mostly downwards. The RPA, at r²SCAN's structures, differed from 113 full shells' barriers by a mean of 4%, and VASP's r²SCAN from 14 barriers by 1%. In cells four times as large, 9 barriers at charge +1 moved by a mean of 1.4%, and 3 other saddles weren't found again. Real films have rarer and deeper traps, and other defects, than a few small cells do.", "film_alone": {"atoms_in_a_cell": {"O": 72, "Zr": 36}, "density_g_per_cm3": 5.51, "r²SCAN_permittivity_at_Γ_as_a_median_of_three_cells": {"static": 21.48, "optical": 4.61}, "gap_at_Γ_eV": {"r²SCAN": 4.1, "r²SCAN+rVV10": 4.09, "PBEsol": 3.59, "HSE06": 5.17, "DD-PBE0": 5.66}}, "definitions": "A cell's barrier is the highest top on the lowest chain of hops found that takes the guest from its lowest site to a site at least 10 Å away, and counts from the lowest site. The search, in r²SCAN, pulled the guest from the low sites in many directions, ran elastic bands between some of them, converged the saddles that mattered, and relaxed to both sides of each. The other methods were run only at the first site and r²SCAN's one or two highest tops, so they can miss their own highest. It's that atom's own barrier, with no field and no other defect. The charge is the whole cell's, and the barrier has no correction for its images. The film's strain energy is that of its atoms as they stand, with the guest taken away, over the untouched film. Its lasting change compares the last site with the first, each emptied and relaxed. Two of the film's atoms count as bonded up to 0.33 Å over their covalent radii's sum, unless both are Si, Ge, B or P and they share two or more N, O or C neighbours. A bond is listed as broken or made only if their distance also changes by over 0.5 Å, and a metal's contacts with metals, Si or Ge aren't listed.", "this_charge's_mean_energy_over_the_stablest_at_mid-gap_eV": {"r²SCAN": 0.22, "HSE06": 0.0}, "mean_barrier_eV": {"r²SCAN": 2.83, "r²SCAN+rVV10": 2.83, "PBEsol": 2.5, "HSE06": 2.95, "DD-PBE0": 2.93}, "methods_spread_percent_of_r²SCAN's": 16, "methods_agree_on_the_cells'_order": true, "rates": {"about": "log₁₀ of the rate a second of such a move, from each method's mean barrier, with an assumed prefactor of 10¹³ a second, no field, and the film and the charge unchanged. An error of 0.2 eV is 1.5 powers of ten at 400 °C.", "100 °C": {"r²SCAN": -25.2, "r²SCAN+rVV10": -25.2, "PBEsol": -20.8, "HSE06": -26.8, "DD-PBE0": -26.6, "r²SCAN's_slowest_and_fastest_cells": [-27.8, -20.4]}, "400 °C": {"r²SCAN": -8.2, "r²SCAN+rVV10": -8.2, "PBEsol": -5.7, "HSE06": -9.1, "DD-PBE0": -8.9, "r²SCAN's_slowest_and_fastest_cells": [-9.6, -5.5]}}, "by_cell": {"cell 1": {"search": "13 paths that a learned potential proposed, 267 pulls and 12 bands met 123 sites and 39 converged saddles, in 9,407 force calls, of which the last 4,932 gained little or nothing.", "barrier_eV": {"r²SCAN": 3.02, "r²SCAN+rVV10": 3.02, "PBEsol": 2.7, "HSE06": 3.13, "DD-PBE0": 3.12}, "r²SCAN": {"lowest_site": {"film's_bonds_changed": {"broken": {"Zr–O": 6}, "made": {"Zr–O": 4}}, "neighbours_Å": "O 1.92, O 1.93, O 1.95, O 2.02", "guest's_Bader_charge_e": 1.14, "cell's_moment_μB": 1.0, "guest's_Hirshfeld_moment_μB": 0.63, "highest_filled_level": {"over_the_film's_valence_edge_eV": 0.23, "share_on_the_guest": 0.34}, "lowest_empty_level": {"over_the_film's_valence_edge_eV": 2.02, "share_on_the_guest": 0.6}, "film's_strain_energy_eV": 2.45, "atoms_within_3.6_Å_of_the_guest_xyz": "O -0.36 0.12 -1.88; O 1.72 -0.71 -0.50; O 0.70 0.77 1.64; O -1.89 -0.17 0.69; O -0.07 -2.85 -0.92; O 1.75 2.06 -1.30; Zr -1.28 0.82 2.62; Zr 1.89 0.33 -2.41; Zr -0.58 -1.84 -2.48; O -1.76 2.35 1.17; O 1.19 -2.07 2.12; Zr 1.54 -2.79 0.21; O -1.04 2.71 -1.48; Zr 2.59 1.92 0.59; Zr -3.13 1.27 -0.13; O -2.57 -1.64 -1.90"}, "highest_top": {"distance_from_the_lowest_site_Å": 10.7, "film's_bonds_changed_since_then": {"broken": {"Zr–O": 4}, "made": {"Zr–O": 6}}, "neighbours_Å": "O 1.89, O 1.96, O 1.97, O 2.14, O 2.21, Zr 2.59, Zr 2.62", "guest's_Bader_charge_e": 1.12, "cell's_moment_μB": 1.0, "guest's_Hirshfeld_moment_μB": 0.61, "highest_filled_level": {"over_the_film's_valence_edge_eV": -0.13, "share_on_the_guest": 0.44}, "lowest_empty_level": {"over_the_film's_valence_edge_eV": 0.91, "share_on_the_guest": 0.59}, "film's_strain_energy_eV": 2.76, "atoms_within_3.6_Å_of_the_guest_xyz": "O -1.58 0.34 0.99; O -0.93 -1.62 -0.58; O 1.43 -0.94 0.97; O 0.71 1.85 0.80; O 1.47 -0.10 -1.65; Zr 2.42 0.93 0.08; O -1.50 1.79 -1.13; Zr -2.38 -0.11 -1.10; Zr -1.27 2.45 0.84; Zr 0.30 -2.83 0.79; Zr 0.19 -1.97 -2.55; O 1.33 -2.80 -1.08; O -1.41 -0.49 -2.97"}, "hops": [{"top_eV": 1.51, "neighbours_at_the_top_Å": "O 1.90, O 1.93, O 1.96, O 2.04", "next_site_eV": 0.85, "neighbours_there_Å": "O 1.91, O 1.91, O 1.91, O 2.13", "guest_moves_Å": 2.0, "film's_largest_move_Å": 2.6, "lesser_sites_passed": 1}, {"top_eV": 2.99, "neighbours_at_the_top_Å": "O 1.79, O 1.84, O 2.01", "next_site_eV": 1.84, "neighbours_there_Å": "O 1.89, O 1.90, O 1.92, O 1.93, O 2.19, Zr 2.65", "guest_moves_Å": 4.5, "film's_largest_move_Å": 0.4, "lesser_sites_passed": 6}, {"top_eV": 2.63, "neighbours_at_the_top_Å": "O 1.91, O 1.93, O 1.99, O 2.04, O 2.56, Zr 2.63", "next_site_eV": 1.62, "neighbours_there_Å": "O 1.85, O 1.87, O 1.95, O 2.05, O 2.39, Zr 2.78", "guest_moves_Å": 3.5, "film's_largest_move_Å": 1.2, "lesser_sites_passed": 3}, {"top_eV": 2.4, "neighbours_at_the_top_Å": "O 1.85, O 1.88, O 1.93, O 2.11, Zr 3.25", "next_site_eV": 1.51, "neighbours_there_Å": "O 1.93, O 1.97, O 2.04, O 2.10", "guest_moves_Å": 2.1, "film's_largest_move_Å": 2.6, "lesser_sites_passed": 2}, {"top_eV": 2.76, "neighbours_at_the_top_Å": "O 1.84, O 2.10, O 2.24", "next_site_eV": 0.94, "neighbours_there_Å": "O 1.94, O 1.96, O 1.96, O 2.13, O 2.38, O 2.46", "guest_moves_Å": 3.9, "film's_largest_move_Å": 2.7, "lesser_sites_passed": 3}, {"top_eV": 3.02, "neighbours_at_the_top_Å": "O 1.89, O 1.96, O 1.97, O 2.14, O 2.21, Zr 2.59, Zr 2.62", "next_site_eV": 2.72, "neighbours_there_Å": "O 1.95, O 1.96, O 1.99, O 2.08, O 2.35, O 2.44, Zr 2.56, Zr 2.59", "guest_moves_Å": 2.7, "film's_largest_move_Å": 0.4}], "film's_bonds_changed_at_the_end": {"broken": {"Zr–O": 4}, "made": {"Zr–O": 6}}, "lasting_change_in_the_film_eV": -0.35}}, "cell 2": {"search": "9 paths that a learned potential proposed, 266 pulls and 11 bands met 84 sites and 26 converged saddles, in 7,846 force calls, of which the last 3,772 gained little or nothing.", "barrier_eV": {"r²SCAN": 2.47, "r²SCAN+rVV10": 2.48, "PBEsol": 2.13, "HSE06": 2.53, "DD-PBE0": 2.51}, "r²SCAN": {"lowest_site": {"film's_bonds_changed": {"made": {"Zr–O": 1}}, "neighbours_Å": "O 1.96, O 1.99, O 2.00, O 2.01", "guest's_Bader_charge_e": 1.19, "cell's_moment_μB": 1.0, "guest's_Hirshfeld_moment_μB": 0.64, "highest_filled_level": {"over_the_film's_valence_edge_eV": 0.17, "share_on_the_guest": 0.33}, "lowest_empty_level": {"over_the_film's_valence_edge_eV": 2.07, "share_on_the_guest": 0.62}, "film's_strain_energy_eV": 2.31, "atoms_within_3.6_Å_of_the_guest_xyz": "O -1.76 -0.66 -0.56; O 1.98 0.12 0.09; O 0.16 -0.16 1.99; O 0.34 0.03 -1.98; O 0.71 -2.46 -1.22; O -1.22 2.43 0.95; O 0.89 2.58 -1.09; Zr 2.23 -1.11 -1.64; Zr 2.18 0.24 2.17; Zr -1.72 -0.24 -2.56; Zr -0.38 -2.02 2.70; O -1.24 -3.00 1.10; O 1.39 -2.65 1.81"}, "highest_top": {"distance_from_the_lowest_site_Å": 10.1, "film's_bonds_changed_since_then": "none", "neighbours_Å": "O 1.84, O 2.06, O 2.07, O 2.20, O 2.30, Zr 2.64", "guest's_Bader_charge_e": 1.09, "cell's_moment_μB": 1.0, "guest's_Hirshfeld_moment_μB": 0.6, "lowest_empty_level": {"over_the_film's_valence_edge_eV": 1.08, "share_on_the_guest": 0.58}, "film's_strain_energy_eV": 2.76, "atoms_within_3.6_Å_of_the_guest_xyz": "O -0.68 1.09 1.33; O 0.00 -1.67 1.20; O 0.69 1.64 -1.06; O -0.15 -1.04 -1.93; O 1.87 -1.30 -0.31; Zr 1.82 0.04 -1.92; Zr -1.45 -0.75 2.38; Zr 0.21 -2.81 -0.72; O -2.84 -0.66 0.96; Zr -0.68 3.14 -0.55; O -1.88 -2.77 -0.80; O 3.31 1.10 -0.45; O -1.58 2.19 -2.38"}, "hops": [{"top_eV": 0.33, "neighbours_at_the_top_Å": "O 1.95, O 2.00, O 2.11, O 2.23, O 2.45", "next_site_eV": 0.08, "neighbours_there_Å": "O 1.92, O 1.98, O 1.98, O 2.07", "guest_moves_Å": 1.1, "film's_largest_move_Å": 0.3}, {"top_eV": 2.22, "neighbours_at_the_top_Å": "O 1.88, O 1.90, O 1.94, O 2.00", "next_site_eV": 1.46, "neighbours_there_Å": "O 1.79, O 1.89, O 1.97, O 2.11, O 2.13", "guest_moves_Å": 4.5, "film's_largest_move_Å": 1.3, "lesser_sites_passed": 3}, {"top_eV": 2.43, "neighbours_at_the_top_Å": "O 1.83, O 1.88, O 1.94, O 2.01", "next_site_eV": 0.37, "neighbours_there_Å": "O 1.91, O 1.92, O 1.94, O 1.99", "guest_moves_Å": 4.2, "film's_largest_move_Å": 1.3, "lesser_sites_passed": 2}, {"top_eV": 2.11, "neighbours_at_the_top_Å": "O 1.96, O 2.03, O 2.07, O 2.18, O 2.52, Zr 2.84", "next_site_eV": 1.86, "neighbours_there_Å": "O 1.89, O 1.99, O 2.02, O 2.14", "guest_moves_Å": 5.5, "film's_largest_move_Å": 0.6, "lesser_sites_passed": 5}, {"top_eV": 2.47, "neighbours_at_the_top_Å": "O 1.84, O 2.06, O 2.07, O 2.20, O 2.30, Zr 2.64", "next_site_eV": 1.85, "neighbours_there_Å": "O 1.85, O 1.89, O 2.01, O 2.06, Zr 3.22", "guest_moves_Å": 1.7, "film's_largest_move_Å": 0.6}], "film's_bonds_changed_at_the_end": {"broken": {"Zr–O": 1}}, "lasting_change_in_the_film_eV": 0.0}}, "cell 3": {"search": "18 paths that a learned potential proposed, 467 pulls and 26 bands met 154 sites and 56 converged saddles, in 16,774 force calls, of which the last 5,047 gained little or nothing. It had gone on from a lower site that was found after it first ended.", "barrier_eV": {"r²SCAN": 2.99, "r²SCAN+rVV10": 2.98, "PBEsol": 2.67, "HSE06": 3.19, "DD-PBE0": 3.15}, "r²SCAN": {"lowest_site": {"film's_bonds_changed": {"broken": {"Zr–O": 11}, "made": {"Zr–O": 11}}, "neighbours_Å": "O 1.85, O 1.94, O 1.98, O 2.04", "guest's_Bader_charge_e": 1.18, "cell's_moment_μB": 1.0, "guest's_Hirshfeld_moment_μB": 0.65, "highest_filled_level": {"over_the_film's_valence_edge_eV": 0.12, "share_on_the_guest": 0.34}, "lowest_empty_level": {"over_the_film's_valence_edge_eV": 1.98, "share_on_the_guest": 0.61}, "film's_strain_energy_eV": 2.03, "atoms_within_3.6_Å_of_the_guest_xyz": "O 0.87 -1.58 -0.41; O 0.32 -0.29 1.89; O -0.28 1.93 -0.33; O -0.81 -0.30 -1.85; Zr -2.09 1.44 -1.45; O -2.33 0.59 1.68; O 1.70 0.92 -2.22; O 2.51 1.54 0.95; Zr 1.76 2.44 -0.77; Zr -0.09 -2.38 -2.04; O -1.67 -2.34 1.45; Zr -0.83 0.94 3.26; Zr 2.35 0.28 2.60"}, "highest_top": {"distance_from_the_lowest_site_Å": 7.3, "film's_bonds_changed_since_then": {"broken": {"Zr–O": 3}, "made": {"Zr–O": 5}}, "neighbours_Å": "O 1.83, O 1.90, O 1.91, O 1.95, O 2.56", "guest's_Bader_charge_e": 1.01, "cell's_moment_μB": 1.0, "guest's_Hirshfeld_moment_μB": 0.54, "highest_filled_level": {"over_the_film's_valence_edge_eV": 0.24, "share_on_the_guest": 0.28}, "lowest_empty_level": {"over_the_film's_valence_edge_eV": 1.65, "share_on_the_guest": 0.51}, "film's_strain_energy_eV": 3.32, "atoms_within_3.6_Å_of_the_guest_xyz": "O 0.50 1.58 0.78; O -1.89 0.12 0.22; O 1.59 0.18 -1.06; O -0.01 -1.84 0.64; O -0.46 -1.58 -1.96; Zr 1.35 -2.01 -0.90; Zr 0.62 2.34 -1.27; Zr -1.99 -1.87 -0.49; Zr -1.53 1.96 1.34; O -1.11 1.86 -2.34; O -1.14 0.53 2.93; O 2.74 -1.54 0.58; Zr -0.54 -1.58 2.73; O 1.35 -0.28 2.93; Zr 3.35 0.76 0.26; O -1.02 3.33 -0.24; O -2.35 -2.19 1.56"}, "hops": [{"top_eV": 2.99, "neighbours_at_the_top_Å": "O 1.83, O 1.90, O 1.91, O 1.95, O 2.56", "next_site_eV": 2.51, "neighbours_there_Å": "O 1.83, O 1.95, O 1.98, O 2.00, O 2.07, Zr 2.60, Zr 2.68", "guest_moves_Å": 8.9, "film's_largest_move_Å": 1.0, "lesser_sites_passed": 6}, {"top_eV": 2.82, "neighbours_at_the_top_Å": "O 1.84, O 1.96, O 1.97, O 1.98, O 2.16, Zr 2.59", "next_site_eV": 2.62, "neighbours_there_Å": "O 1.84, O 1.95, O 1.95, O 1.98, O 2.16, Zr 2.54, Zr 2.60", "guest_moves_Å": 0.3, "film's_largest_move_Å": 1.3}, {"top_eV": 2.98, "neighbours_at_the_top_Å": "O 1.88, O 1.98, O 2.01, O 2.01, O 2.27, O 2.48", "next_site_eV": 1.99, "neighbours_there_Å": "O 1.90, O 1.93, O 1.99, O 2.05, O 2.10, Zr 2.59", "guest_moves_Å": 1.0, "film's_largest_move_Å": 1.2, "lesser_sites_passed": 2}, {"top_eV": 2.95, "neighbours_at_the_top_Å": "O 1.82, O 1.87, O 2.02, O 2.10", "next_site_eV": 2.49, "neighbours_there_Å": "O 1.85, O 1.89, O 2.01, O 2.16, O 2.51", "guest_moves_Å": 1.7, "film's_largest_move_Å": 1.5}], "film's_bonds_changed_at_the_end": {"broken": {"Zr–O": 8}, "made": {"Zr–O": 7}}, "lasting_change_in_the_film_eV": 0.81}}}, "doubts": ["Some of these results are doubtful; see the notes after them."], "notes_on_the_results": {"doubts": ["In cell 3 the guest leaves the film damaged, so a lower way probably exists, which may be a collective one."]}, "run_times": ["further relaxations at one charge, in r²SCAN at the searches' cutoff, in our DFT code, 3 runs (109 atoms): 105 to 134 s each on one H200.", "a stretch of the search for hops, in r²SCAN at the searches' cutoff, in our DFT code, 6 runs (109 atoms): 632 to 1,033 s each on one H200.", "searches for saddles and their ends with a learned potential, and not DFT, 8 runs (109 atoms): 228 to 608 s each on one shared H100.", "saddles from proposed paths, in r²SCAN at the searches' cutoff, in our DFT code, 3 runs (109 atoms): 83 to 300 s each on one H200.", "bands that could complete a lower chain, in r²SCAN at the searches' cutoff, in our DFT code, 3 runs (109 atoms): 44 to 87 s each on one H100.", "single points in r²SCAN, with the search for lower states, in our DFT code, 12 runs (108 to 109 atoms): 78 to 876 s each on 8 vCPUs (AMD EPYC, AMD EPYC 9755, Intel Xeon).", "single points in r²SCAN, then r²SCAN+rVV10, then PBEsol, with the search for lower states, in our DFT code, 9 runs (109 atoms): 210 to 359 s each on 8 vCPUs (AMD EPYC, AMD EPYC 9755, Intel Xeon).", "single points in HSE06, then DD-PBE0, with the search for lower states, in our DFT code, 6 runs (109 atoms): 25 to 41 s each on one H200.", "relaxations of the film with the guest taken out, in r²SCAN at the searches' cutoff, in our DFT code, 4 runs (108 atoms): 160 to 889 s each on 4 vCPUs (AMD EPYC, AMD EPYC 9755, Intel Xeon).", "a stretch of the search for hops, in r²SCAN at the searches' cutoff, in our DFT code, 2 runs (109 atoms): 639 to 1,075 s each on one H100.", "saddles from proposed paths, in r²SCAN at the searches' cutoff, in our DFT code (109 atoms): 346 s on one H100.", "single points in HSE06, then DD-PBE0, with the search for lower states, in our DFT code, 3 runs (109 atoms): 28 to 32 s each on one H100."]}